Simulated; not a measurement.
{"material": "amorphous Ho₀.₆Sc₀.₄O₁.₅ on 4H-SiC", "family": "amorphous insulators on GaN and silicon carbide", "design": {"channel": "4H-SiC", "host": "Ho", "guest": "Sc", "share": 0.4, "nitrogen": 0}, "what": "one periodic stack of amorphous Ho₀.₆Sc₀.₄O₁.₅ and 4H-SiC(0001), with two interfaces", "formula": "Ho23Sc15C120H24O69Si120", "method": "Quenched from the melt with the learned potential PET-MAD, and partly relaxed in r²SCAN (our DFT code) with the channel's inner planes held. The barriers use this stack's line-up, HSE06 edges for the channel, and dielectric-dependent PBE0 edges for the vibrating glass. The channel is two mirrored halves, whose backs are capped with hydrogen and face each other across a gap.", "check_against_measurements": {"summary": "Barriers for holes were compared with 18 photoemission values from three groups, mostly of simple oxides on GaN. A change of insulator within one group's values was 0.63 eV off, against 1.03 eV for predicting no change, but among the metal oxides alone it was hardly better than predicting no change. Barriers for electrons failed the same check (1.6 eV off, no better than no change), and oxynitrides, the interface's own dipole and the other properties are unchecked.", "properties": {"barrier for holes": {"bar": "missed, with an error in a change of 0.63 eV, where 0.5 was allowed and predicting no change gives 1.03", "least_change_taken_as_resolved": "0.65 eV"}}, "failed": {"barrier for electrons": "an error in a change of 1.63 eV, against a bar of 0.50 and 1.60 for predicting no change"}}, "known_limit": "Against 12 measured cases on GaN and SiC, ten of this method's conduction edges were within about 0.8 eV, as often high as low. MgO's was about 3 eV too low, and that of an oxide of Al and Ti 1.5 eV too high. So a change in the barrier for electrons between insulators was no better than predicting none. Where our DFT code holds a lanthanide's 4f shell in the core, it uses pslibrary's PAW files with an added f projector. That projector was set by agreement with VASP, so a repeat in VASP isn't wholly independent.", "caveats": ["The learned potential treated Ho as Y. DFT has Ho with its 4f shell in the core, so the edges leave out any 4f levels.", "By our own rule, a cell is partly crystallised if its cations' strongest Bragg peak is over half a perfect crystal's. Glassy ones have 0.15 to 0.4 of it, and some lie between.", "The hybrid's gaps of these glasses can miss those of real films by about 2 eV either way. Silica's is 9.9 eV against a measured 8.9 (Afanas'ev and Stesmans, 2000), and MgO's barriers on GaN are 2.3 eV for holes and 0.1 for electrons, against a measured 1.2 and 2.8 (Supardan and colleagues, 2019)."], "quench_ps": 13.8, "partly_crystallised": false, "strongest_bragg_peak_of_the_cations": 0.304, "barriers_ev": {"electrons": 0.892, "holes": 1.807}, "r2scan_gap_at_one_k_point_ev": 1.531, "largest_force_left_ev_angstrom": 0.032, "structure_from_learned_potential": {"lattice_angstrom": [[9.228, 5.328, 0.0], [-9.228, 5.328, 0.0], [0.0, 0.0, 46.089]], "sites_fractional": [["Si", 0.0024, 0.503, 0.5955], ["Si", 0.1697, 0.835, 0.5949], ["Si", 0.0007, 0.0027, 0.5908], ["Si", 0.1633, 0.3342, 0.5949], ["Si", 0.3337, 0.6688, 0.596], ["Si", 0.3333, 0.1714, 0.593], ["Si", 0.5012, 0.5042, 0.5958], ["Si", 0.6654, 0.834, 0.5941], ["Si", 0.5, 0.0021, 0.5942], ["Si", 0.6625, 0.3334, 0.5968], ["Si", 0.835, 0.6752, 0.5984], ["Si", 0.836, 0.1732, 0.5936], ["C", 0.1672, 0.6685, 0.5809], ["C", 0.3334, 0.0024, 0.5807], ["C", 0.166, 0.1701, 0.58], ["C", 0.3326, 0.5008, 0.5817], ["C", 0.4994, 0.835, 0.5808], ["C", 0.501, 0.3378, 0.5807], ["C", 0.6686, 0.6689, 0.5815], ["C", 0.8332, 0.0028, 0.5806], ["C", 0.6669, 0.1696, 0.5809], ["C", 0.8328, 0.5038, 0.5839], ["C", 0.0014, 0.8345, 0.5813], ["C", 0.001, 0.3377, 0.5802], ["Si", 0.1668, 0.6667, 0.5403], ["Si", 0.3334, 0.0, 0.5399], ["Si", 0.1666, 0.1675, 0.5393], ["Si", 0.3332, 0.5003, 0.5406], ["Si", 0.4994, 0.8332, 0.5401], ["Si", 0.5008, 0.3346, 0.5402], ["Si", 0.667, 0.6663, 0.5405], ["Si", 0.8331, 0.0003, 0.5396], ["Si", 0.6665, 0.1676, 0.5402], ["Si", 0.8328, 0.5009, 0.5415], ["Si", 0.9998, 0.8328, 0.54], ["Si", 0.0004, 0.3348, 0.5398], ["C", 0.1667, 0.5, 0.5264], ["C", 0.3333, 0.8333, 0.5264], ["C", 0.1667, 1.0, 0.5264], ["C", 0.3333, 0.3333, 0.5264], ["C", 0.5, 0.6667, 0.5264], ["C", 0.5, 0.1667, 0.5264], ["C", 0.6667, 0.5, 0.5264], ["C", 0.8333, 0.8333, 0.5264], ["C", 0.6667, 1.0, 0.5264], ["C", 0.8333, 0.3333, 0.5264], ["C", 0.0, 0.6667, 0.5264], ["C", 0.0, 0.1667, 0.5264], ["Si", 0.1667, 0.5, 0.4853], ["Si", 0.3333, 0.8333, 0.4853], ["Si", 0.1667, 1.0, 0.4853], ["Si", 0.3333, 0.3333, 0.4853], ["Si", 0.5, 0.6667, 0.4853], ["Si", 0.5, 0.1667, 0.4853], ["Si", 0.6667, 0.5, 0.4853], ["Si", 0.8333, 0.8333, 0.4853], ["Si", 0.6667, 1.0, 0.4853], ["Si", 0.8333, 0.3333, 0.4853], ["Si", 0.0, 0.6667, 0.4853], ["Si", 0.0, 0.1667, 0.4853], ["C", 0.1667, 0.6667, 0.4716], ["C", 0.3333, 0.0, 0.4716], ["C", 0.1667, 0.1667, 0.4716], ["C", 0.3333, 0.5, 0.4716], ["C", 0.5, 0.8333, 0.4716], ["C", 0.5, 0.3333, 0.4716], ["C", 0.6667, 0.6667, 0.4716], ["C", 0.8333, 0.0, 0.4716], ["C", 0.6667, 0.1667, 0.4716], ["C", 0.8333, 0.5, 0.4716], ["C", 0.0, 0.8333, 0.4716], ["C", 0.0, 0.3333, 0.4716], ["Si", 0.1667, 0.6667, 0.4307], ["Si", 0.3333, 0.0, 0.4307], ["Si", 0.1667, 0.1667, 0.4307], ["Si", 0.3333, 0.5, 0.4307], ["Si", 0.5, 0.8333, 0.4307], ["Si", 0.5, 0.3333, 0.4307], ["Si", 0.6667, 0.6667, 0.4307], ["Si", 0.8333, 0.0, 0.4307], ["Si", 0.6667, 0.1667, 0.4307], ["Si", 0.8333, 0.5, 0.4307], ["Si", 0.0, 0.8333, 0.4307], ["Si", 0.0, 0.3333, 0.4307], ["C", 1.0, 0.5, 0.4172], ["C", 0.1667, 0.8333, 0.4172], ["C", 0.0, 0.0, 0.4172], ["C", 0.1667, 0.3333, 0.4172], ["C", 0.3333, 0.6667, 0.4172], ["C", 0.3333, 0.1667, 0.4172], ["C", 0.5, 0.5, 0.4172], ["C", 0.6667, 0.8333, 0.4172], ["C", 0.5, 1.0, 0.4172], ["C", 0.6667, 0.3333, 0.4172], ["C", 0.8333, 0.6667, 0.4172], ["C", 0.8333, 0.1667, 0.4172], ["Si", 1.0, 0.5, 0.3761], ["Si", 0.1667, 0.8333, 0.3761], ["Si", 0.0, 0.0, 0.3761], ["Si", 0.1667, 0.3333, 0.3761], ["Si", 0.3333, 0.6667, 0.3761], ["Si", 0.3333, 0.1667, 0.3761], ["Si", 0.5, 0.5, 0.3761], ["Si", 0.6667, 0.8333, 0.3761], ["Si", 0.5, 1.0, 0.3761], ["Si", 0.6667, 0.3333, 0.3761], ["Si", 0.8333, 0.6667, 0.3761], ["Si", 0.8333, 0.1667, 0.3761], ["C", 0.1667, 0.6667, 0.3624], ["C", 0.3333, 0.0, 0.3624], ["C", 0.1667, 0.1667, 0.3624], ["C", 0.3333, 0.5, 0.3624], ["C", 0.5, 0.8333, 0.3624], ["C", 0.5, 0.3333, 0.3624], ["C", 0.6667, 0.6667, 0.3624], ["C", 0.8333, 0.0, 0.3624], ["C", 0.6667, 0.1667, 0.3624], ["C", 0.8333, 0.5, 0.3624], ["C", 0.0, 0.8333, 0.3624], ["C", 0.0, 0.3333, 0.3624], ["H", 0.1667, 0.6667, 0.3392], ["H", 0.3333, 0.0, 0.3392], ["H", 0.1667, 0.1667, 0.3392], ["H", 0.3333, 0.5, 0.3392], ["H", 0.5, 0.8333, 0.3392], ["H", 0.5, 0.3333, 0.3392], ["H", 0.6667, 0.6667, 0.3392], ["H", 0.8333, 0.0, 0.3392], ["H", 0.6667, 0.1667, 0.3392], ["H", 0.8333, 0.5, 0.3392], ["H", 0.0, 0.8333, 0.3392], ["H", 0.0, 0.3333, 0.3392], ["Si", 0.9974, 0.4986, 0.9989], ["Si", 0.1659, 0.8318, 0.9997], ["Si", 0.9998, 0.9991, 0.9996], ["Si", 0.1659, 0.3319, 0.0003], ["Si", 0.3352, 0.6656, 0.9997], ["Si", 0.3316, 0.1639, 0.9999], ["Si", 0.4995, 0.4966, 0.0007], ["Si", 0.6673, 0.8357, 0.0008], ["Si", 0.4995, 0.9986, 0.9988], ["Si", 0.6639, 0.3305, 0.9993], ["Si", 0.8277, 0.6666, 0.0001], ["Si", 0.8322, 0.165, 0.9992], ["C", 0.1663, 0.6645, 0.0125], ["C", 0.3321, 0.9981, 0.0132], ["C", 0.1659, 0.1659, 0.0136], ["C", 0.3323, 0.4982, 0.0133], ["C", 0.4984, 0.8323, 0.0137], ["C", 0.498, 0.3302, 0.0137], ["C", 0.6632, 0.6657, 0.0141], ["C", 0.8353, 0.0013, 0.0136], ["C", 0.6662, 0.1646, 0.013], ["C", 0.8321, 0.4997, 0.0129], ["C", 0.9993, 0.8324, 0.0132], ["C", 0.9991, 0.3331, 0.0128], ["Si", 0.1666, 0.6663, 0.0542], ["Si", 0.3333, 0.9997, 0.0544], ["Si", 0.1665, 0.1665, 0.0546], ["Si", 0.3332, 0.4999, 0.0546], ["Si", 0.4995, 0.8332, 0.0545], ["Si", 0.4997, 0.3326, 0.0546], ["Si", 0.666, 0.6663, 0.0548], ["Si", 0.8338, 0.0005, 0.0546], ["Si", 0.6666, 0.1661, 0.0542], ["Si", 0.8333, 0.4999, 0.0542], ["Si", 1.0, 0.8334, 0.0544], ["Si", 0.9996, 0.3334, 0.0543], ["C", 0.1667, 0.5, 0.0682], ["C", 0.3333, 0.8333, 0.0682], ["C", 0.1667, 1.0, 0.0682], ["C", 0.3333, 0.3333, 0.0682], ["C", 0.5, 0.6667, 0.0682], ["C", 0.5, 0.1667, 0.0682], ["C", 0.6667, 0.5, 0.0682], ["C", 0.8333, 0.8333, 0.0682], ["C", 0.6667, 1.0, 0.0682], ["C", 0.8333, 0.3333, 0.0682], ["C", 0.0, 0.6667, 0.0682], ["C", 0.0, 0.1667, 0.0682], ["Si", 0.1667, 0.5, 0.1093], ["Si", 0.3333, 0.8333, 0.1093], ["Si", 0.1667, 1.0, 0.1093], ["Si", 0.3333, 0.3333, 0.1093], ["Si", 0.5, 0.6667, 0.1093], ["Si", 0.5, 0.1667, 0.1093], ["Si", 0.6667, 0.5, 0.1093], ["Si", 0.8333, 0.8333, 0.1093], ["Si", 0.6667, 1.0, 0.1093], ["Si", 0.8333, 0.3333, 0.1093], ["Si", 0.0, 0.6667, 0.1093], ["Si", 0.0, 0.1667, 0.1093], ["C", 0.1667, 0.6667, 0.1229], ["C", 0.3333, 0.0, 0.1229], ["C", 0.1667, 0.1667, 0.1229], ["C", 0.3333, 0.5, 0.1229], ["C", 0.5, 0.8333, 0.1229], ["C", 0.5, 0.3333, 0.1229], ["C", 0.6667, 0.6667, 0.1229], ["C", 0.8333, 0.0, 0.1229], ["C", 0.6667, 0.1667, 0.1229], ["C", 0.8333, 0.5, 0.1229], ["C", 0.0, 0.8333, 0.1229], ["C", 0.0, 0.3333, 0.1229], ["Si", 0.1667, 0.6667, 0.1639], ["Si", 0.3333, 0.0, 0.1639], ["Si", 0.1667, 0.1667, 0.1639], ["Si", 0.3333, 0.5, 0.1639], ["Si", 0.5, 0.8333, 0.1639], ["Si", 0.5, 0.3333, 0.1639], ["Si", 0.6667, 0.6667, 0.1639], ["Si", 0.8333, 0.0, 0.1639], ["Si", 0.6667, 0.1667, 0.1639], ["Si", 0.8333, 0.5, 0.1639], ["Si", 0.0, 0.8333, 0.1639], ["Si", 0.0, 0.3333, 0.1639], ["C", 1.0, 0.5, 0.1774], ["C", 0.1667, 0.8333, 0.1774], ["C", 0.0, 0.0, 0.1774], ["C", 0.1667, 0.3333, 0.1774], ["C", 0.3333, 0.6667, 0.1774], ["C", 0.3333, 0.1667, 0.1774], ["C", 0.5, 0.5, 0.1774], ["C", 0.6667, 0.8333, 0.1774], ["C", 0.5, 1.0, 0.1774], ["C", 0.6667, 0.3333, 0.1774], ["C", 0.8333, 0.6667, 0.1774], ["C", 0.8333, 0.1667, 0.1774], ["Si", 1.0, 0.5, 0.2185], ["Si", 0.1667, 0.8333, 0.2185], ["Si", 0.0, 0.0, 0.2185], ["Si", 0.1667, 0.3333, 0.2185], ["Si", 0.3333, 0.6667, 0.2185], ["Si", 0.3333, 0.1667, 0.2185], ["Si", 0.5, 0.5, 0.2185], ["Si", 0.6667, 0.8333, 0.2185], ["Si", 0.5, 1.0, 0.2185], ["Si", 0.6667, 0.3333, 0.2185], ["Si", 0.8333, 0.6667, 0.2185], ["Si", 0.8333, 0.1667, 0.2185], ["C", 0.1667, 0.6667, 0.2322], ["C", 0.3333, 0.0, 0.2322], ["C", 0.1667, 0.1667, 0.2322], ["C", 0.3333, 0.5, 0.2322], ["C", 0.5, 0.8333, 0.2322], ["C", 0.5, 0.3333, 0.2322], ["C", 0.6667, 0.6667, 0.2322], ["C", 0.8333, 0.0, 0.2322], ["C", 0.6667, 0.1667, 0.2322], ["C", 0.8333, 0.5, 0.2322], ["C", 0.0, 0.8333, 0.2322], ["C", 0.0, 0.3333, 0.2322], ["H", 0.1667, 0.6667, 0.2554], ["H", 0.3333, 0.0, 0.2554], ["H", 0.1667, 0.1667, 0.2554], ["H", 0.3333, 0.5, 0.2554], ["H", 0.5, 0.8333, 0.2554], ["H", 0.5, 0.3333, 0.2554], ["H", 0.6667, 0.6667, 0.2554], ["H", 0.8333, 0.0, 0.2554], ["H", 0.6667, 0.1667, 0.2554], ["H", 0.8333, 0.5, 0.2554], ["H", 0.0, 0.8333, 0.2554], ["H", 0.0, 0.3333, 0.2554], ["O", 0.7262, 0.2664, 0.8808], ["Ho", 0.0526, 0.9144, 0.6591], ["O", 0.9678, 0.5619, 0.8557], ["Sc", 0.1649, 0.9926, 0.9354], ["O", 0.5857, 0.0813, 0.7993], ["O", 0.9484, 0.3517, 0.8169], ["O", 0.934, 0.0377, 0.7924], ["Ho", 0.8263, 0.821, 0.7688], ["O", 0.6385, 0.4189, 0.7823], ["Sc", 0.9506, 0.3742, 0.8632], ["O", 0.5042, 0.5131, 0.6312], ["O", 0.1749, 0.1701, 0.914], ["O", 0.2344, 0.4641, 0.7738], ["O", 0.3701, 0.1314, 0.8521], ["Ho", 0.1723, 0.6619, 0.6615], ["O", 0.31, 0.963, 0.9126], ["O", 0.6823, 0.1681, 0.7433], ["O", 0.2794, 0.0438, 0.7863], ["Ho", 0.5165, 0.1931, 0.7667], ["Sc", 0.7534, 0.2744, 0.7063], ["O", 0.1658, 0.331, 0.9636], ["O", 0.346, 0.8463, 0.8603], ["O", 0.3656, 0.9944, 0.734], ["Ho", 0.5293, 0.9241, 0.7232], ["O", 0.8759, 0.9259, 0.6784], ["O", 0.9988, 0.2383, 0.744], ["Ho", 0.5615, 0.6813, 0.9368], ["O", 0.1484, 0.3188, 0.6301], ["O", 0.0766, 0.771, 0.6889], ["Sc", 0.1737, 0.4932, 0.9338], ["O", 0.0147, 0.4997, 0.631], ["O", 0.7434, 0.9537, 0.7439], ["O", 0.0163, 0.5799, 0.7459], ["O", 0.0103, 0.0089, 0.9636], ["O", 0.7907, 0.6974, 0.7279], ["O", 0.6988, 0.4186, 0.7161], ["Sc", 0.2662, 0.0961, 0.7202], ["Sc", 0.905, 0.6026, 0.7133], ["Ho", 0.8155, 0.1444, 0.779], ["O", 0.5, 0.5132, 0.6917], ["O", 0.4918, 0.9886, 0.9637], ["Sc", 0.3629, 0.837, 0.9364], ["O", 0.9937, 0.3201, 0.9134], ["Ho", 0.1611, 0.1656, 0.7782], ["O", 0.844, 0.1712, 0.9632], ["O", 0.3389, 0.7133, 0.7386], ["O", 0.4814, 0.2964, 0.9026], ["Ho", 0.5238, 0.5036, 0.8139], ["Sc", 0.3879, 0.6722, 0.7788], ["O", 0.5779, 0.1122, 0.6854], ["Sc", 0.9107, 0.0509, 0.7164], ["Ho", 0.3735, 0.6417, 0.8718], ["O", 0.1866, 0.4479, 0.6825], ["Ho", 0.2991, 0.286, 0.8692], ["O", 0.4959, 0.8027, 0.9091], ["O", 0.4949, 0.4894, 0.9649], ["O", 0.8631, 0.1724, 0.6876], ["O", 0.2735, 0.1373, 0.6789], ["Ho", 0.1328, 0.4689, 0.7304], ["O", 0.6665, 0.8394, 0.6289], ["O", 0.8467, 0.7084, 0.6333], ["Ho", 0.8678, 0.5324, 0.8047], ["O", 0.1826, 0.6555, 0.9108], ["Sc", 0.9941, 0.3326, 0.6592], ["O", 0.0172, 0.8253, 0.911], ["Sc", 0.1804, 0.4321, 0.8169], ["O", 0.0659, 0.0074, 0.7373], ["O", 0.6599, 0.3257, 0.9645], ["O", 0.6382, 0.3134, 0.6317], ["O", 0.3284, 0.178, 0.6279], ["O", 0.8267, 0.5178, 0.9136], ["Ho", 0.3747, 0.9668, 0.819], ["O", 0.2756, 0.7668, 0.7946], ["O", 0.5003, 0.0094, 0.6298], ["O", 0.1626, 0.8271, 0.9634], ["O", 0.9973, 0.4998, 0.9622], ["O", 0.7294, 0.5607, 0.834], ["Sc", 0.3738, 0.325, 0.936], ["O", 0.3468, 0.4894, 0.915], ["Ho", 0.6842, 0.0113, 0.6581], ["Sc", 0.007, 0.1688, 0.9391], ["O", 0.3211, 0.1591, 0.9642], ["O", 0.2712, 0.3056, 0.8193], ["O", 0.5688, 0.8286, 0.6863], ["O", 0.846, 0.1816, 0.6286], ["O", 0.3383, 0.6607, 0.9631], ["Ho", 0.1723, 0.811, 0.7603], ["O", 0.6705, 0.8439, 0.9659], ["O", 0.3833, 0.6123, 0.8231], ["O", 0.1678, 0.8309, 0.6303], ["O", 0.9687, 0.7456, 0.7873], ["O", 0.3298, 0.6723, 0.6307], ["Ho", 0.6598, 0.6996, 0.6662], ["O", 0.9498, 0.4575, 0.6899], ["O", 0.8193, 0.6736, 0.9649], ["O", 0.1645, 0.425, 0.8616], ["Ho", 0.6881, 0.4647, 0.8766], ["Sc", 0.4739, 0.1552, 0.6535], ["Ho", 0.4839, 0.0941, 0.8843], ["O", 0.3677, 0.2729, 0.7448], ["Ho", 0.7931, 0.3134, 0.9322], ["O", 0.5783, 0.6572, 0.7757], ["Sc", 0.9621, 0.665, 0.9403], ["Ho", 0.329, 0.3713, 0.6624], ["O", 0.4903, 0.5009, 0.8639], ["Ho", 0.5715, 0.5047, 0.7353], ["Ho", 0.1273, 0.7649, 0.8787]]}, "structure_after_r2scan": {"lattice_angstrom": [[9.228, 5.328, 0.0], [-9.228, 5.328, 0.0], [0.0, 0.0, 46.089]], "sites_fractional": [["Si", 0.0026, 0.5017, 0.5957], ["Si", 0.1708, 0.8338, 0.5958], ["Si", 0.0003, 0.0019, 0.5864], ["Si", 0.164, 0.3346, 0.5951], ["Si", 0.3337, 0.6682, 0.5961], ["Si", 0.3372, 0.1699, 0.5949], ["Si", 0.4995, 0.5017, 0.5963], ["Si", 0.6638, 0.8302, 0.5941], ["Si", 0.5031, 0.0009, 0.594], ["Si", 0.6669, 0.3344, 0.5958], ["Si", 0.8327, 0.6719, 0.5983], ["Si", 0.836, 0.1723, 0.5939], ["C", 0.1671, 0.668, 0.5813], ["C", 0.3347, 0.0014, 0.5816], ["C", 0.1688, 0.1692, 0.5811], ["C", 0.3326, 0.5001, 0.5819], ["C", 0.5, 0.8336, 0.5808], ["C", 0.5014, 0.3363, 0.5813], ["C", 0.6673, 0.6662, 0.5816], ["C", 0.8324, 0.0011, 0.5807], ["C", 0.6685, 0.1691, 0.5807], ["C", 0.8349, 0.5043, 0.5835], ["C", 0.0017, 0.8341, 0.582], ["C", 0.0011, 0.3362, 0.5805], ["Si", 0.1671, 0.6667, 0.5405], ["Si", 0.334, 0.9999, 0.5404], ["Si", 0.1679, 0.1679, 0.5392], ["Si", 0.3331, 0.5004, 0.5408], ["Si", 0.4992, 0.8326, 0.5402], ["Si", 0.5007, 0.3341, 0.5405], ["Si", 0.6662, 0.6653, 0.5406], ["Si", 0.8323, 0.0, 0.5391], ["Si", 0.667, 0.1676, 0.5401], ["Si", 0.833, 0.5008, 0.5413], ["Si", 1.0, 0.8323, 0.5396], ["Si", 0.0004, 0.3349, 0.54], ["C", 0.1667, 0.5, 0.5264], ["C", 0.3333, 0.8333, 0.5264], ["C", 0.1667, 1.0, 0.5264], ["C", 0.3333, 0.3333, 0.5264], ["C", 0.5, 0.6667, 0.5264], ["C", 0.5, 0.1667, 0.5264], ["C", 0.6667, 0.5, 0.5264], ["C", 0.8333, 0.8333, 0.5264], ["C", 0.6667, 1.0, 0.5264], ["C", 0.8333, 0.3333, 0.5264], ["C", 0.0, 0.6667, 0.5264], ["C", 0.0, 0.1667, 0.5264], ["Si", 0.1667, 0.5, 0.4853], ["Si", 0.3333, 0.8333, 0.4853], ["Si", 0.1667, 1.0, 0.4853], ["Si", 0.3333, 0.3333, 0.4853], ["Si", 0.5, 0.6667, 0.4853], ["Si", 0.5, 0.1667, 0.4853], ["Si", 0.6667, 0.5, 0.4853], ["Si", 0.8333, 0.8333, 0.4853], ["Si", 0.6667, 1.0, 0.4853], ["Si", 0.8333, 0.3333, 0.4853], ["Si", 0.0, 0.6667, 0.4853], ["Si", 0.0, 0.1667, 0.4853], ["C", 0.1667, 0.6667, 0.4716], ["C", 0.3333, 0.0, 0.4716], ["C", 0.1667, 0.1667, 0.4716], ["C", 0.3333, 0.5, 0.4716], ["C", 0.5, 0.8333, 0.4716], ["C", 0.5, 0.3333, 0.4716], ["C", 0.6667, 0.6667, 0.4716], ["C", 0.8333, 0.0, 0.4716], ["C", 0.6667, 0.1667, 0.4716], ["C", 0.8333, 0.5, 0.4716], ["C", 0.0, 0.8333, 0.4716], ["C", 0.0, 0.3333, 0.4716], ["Si", 0.1667, 0.6667, 0.4307], ["Si", 0.3333, 0.0, 0.4307], ["Si", 0.1667, 0.1667, 0.4307], ["Si", 0.3333, 0.5, 0.4307], ["Si", 0.5, 0.8333, 0.4307], ["Si", 0.5, 0.3333, 0.4307], ["Si", 0.6667, 0.6667, 0.4307], ["Si", 0.8333, 0.0, 0.4307], ["Si", 0.6667, 0.1667, 0.4307], ["Si", 0.8333, 0.5, 0.4307], ["Si", 0.0, 0.8333, 0.4307], ["Si", 0.0, 0.3333, 0.4307], ["C", 1.0, 0.5, 0.4172], ["C", 0.1667, 0.8333, 0.4172], ["C", 0.0, 0.0, 0.4172], ["C", 0.1667, 0.3333, 0.4172], ["C", 0.3333, 0.6667, 0.4172], ["C", 0.3333, 0.1667, 0.4172], ["C", 0.5, 0.5, 0.4172], ["C", 0.6667, 0.8333, 0.4172], ["C", 0.5, 1.0, 0.4172], ["C", 0.6667, 0.3333, 0.4172], ["C", 0.8333, 0.6667, 0.4172], ["C", 0.8333, 0.1667, 0.4172], ["Si", 1.0, 0.5, 0.3761], ["Si", 0.1667, 0.8333, 0.3761], ["Si", 0.0, 0.0, 0.3761], ["Si", 0.1667, 0.3333, 0.3761], ["Si", 0.3333, 0.6667, 0.3761], ["Si", 0.3333, 0.1667, 0.3761], ["Si", 0.5, 0.5, 0.3761], ["Si", 0.6667, 0.8333, 0.3761], ["Si", 0.5, 1.0, 0.3761], ["Si", 0.6667, 0.3333, 0.3761], ["Si", 0.8333, 0.6667, 0.3761], ["Si", 0.8333, 0.1667, 0.3761], ["C", 0.1667, 0.6667, 0.3624], ["C", 0.3333, 0.0, 0.3624], ["C", 0.1667, 0.1667, 0.3624], ["C", 0.3333, 0.5, 0.3624], ["C", 0.5, 0.8333, 0.3624], ["C", 0.5, 0.3333, 0.3624], ["C", 0.6667, 0.6667, 0.3624], ["C", 0.8333, 0.0, 0.3624], ["C", 0.6667, 0.1667, 0.3624], ["C", 0.8333, 0.5, 0.3624], ["C", 0.0, 0.8333, 0.3624], ["C", 0.0, 0.3333, 0.3624], ["H", 0.1667, 0.6667, 0.3392], ["H", 0.3333, 0.0, 0.3392], ["H", 0.1667, 0.1667, 0.3392], ["H", 0.3333, 0.5, 0.3392], ["H", 0.5, 0.8333, 0.3392], ["H", 0.5, 0.3333, 0.3392], ["H", 0.6667, 0.6667, 0.3392], ["H", 0.8333, 0.0, 0.3392], ["H", 0.6667, 0.1667, 0.3392], ["H", 0.8333, 0.5, 0.3392], ["H", 0.0, 0.8333, 0.3392], ["H", 0.0, 0.3333, 0.3392], ["Si", 0.9971, 0.4974, 0.9991], ["Si", 0.1659, 0.8312, 0.9998], ["Si", 0.9996, 0.9982, 0.9997], ["Si", 0.1657, 0.3308, 0.0004], ["Si", 0.335, 0.6645, 0.9999], ["Si", 0.3317, 0.1634, 0.0001], ["Si", 0.4992, 0.4956, 0.0008], ["Si", 0.6668, 0.8344, 0.0006], ["Si", 0.4993, 0.9976, 0.9989], ["Si", 0.6639, 0.3299, 0.9993], ["Si", 0.8285, 0.6657, 0.0001], ["Si", 0.832, 0.1641, 0.9992], ["C", 0.1662, 0.6639, 0.0125], ["C", 0.3323, 0.9976, 0.0132], ["C", 0.1657, 0.1652, 0.0136], ["C", 0.3322, 0.4974, 0.0134], ["C", 0.4984, 0.8316, 0.0137], ["C", 0.4982, 0.3297, 0.0137], ["C", 0.6636, 0.6649, 0.014], ["C", 0.8347, 0.0, 0.0134], ["C", 0.666, 0.1639, 0.013], ["C", 0.832, 0.4988, 0.013], ["C", 0.9993, 0.8319, 0.0132], ["C", 0.9991, 0.3323, 0.0129], ["Si", 0.1665, 0.6661, 0.0542], ["Si", 0.3332, 0.9996, 0.0543], ["Si", 0.1664, 0.1663, 0.0546], ["Si", 0.3331, 0.4996, 0.0546], ["Si", 0.4995, 0.833, 0.0545], ["Si", 0.4997, 0.3325, 0.0545], ["Si", 0.666, 0.6661, 0.0547], ["Si", 0.8337, 0.0002, 0.0544], ["Si", 0.6665, 0.1658, 0.0541], ["Si", 0.8332, 0.4997, 0.0542], ["Si", 1.0, 0.8333, 0.0543], ["Si", 0.9995, 0.3332, 0.0543], ["C", 0.1667, 0.5, 0.0682], ["C", 0.3333, 0.8333, 0.0682], ["C", 0.1667, 1.0, 0.0682], ["C", 0.3333, 0.3333, 0.0682], ["C", 0.5, 0.6667, 0.0682], ["C", 0.5, 0.1667, 0.0682], ["C", 0.6667, 0.5, 0.0682], ["C", 0.8333, 0.8333, 0.0682], ["C", 0.6667, 1.0, 0.0682], ["C", 0.8333, 0.3333, 0.0682], ["C", 0.0, 0.6667, 0.0682], ["C", 0.0, 0.1667, 0.0682], ["Si", 0.1667, 0.5, 0.1093], ["Si", 0.3333, 0.8333, 0.1093], ["Si", 0.1667, 1.0, 0.1093], ["Si", 0.3333, 0.3333, 0.1093], ["Si", 0.5, 0.6667, 0.1093], ["Si", 0.5, 0.1667, 0.1093], ["Si", 0.6667, 0.5, 0.1093], ["Si", 0.8333, 0.8333, 0.1093], ["Si", 0.6667, 1.0, 0.1093], ["Si", 0.8333, 0.3333, 0.1093], ["Si", 0.0, 0.6667, 0.1093], ["Si", 0.0, 0.1667, 0.1093], ["C", 0.1667, 0.6667, 0.1229], ["C", 0.3333, 0.0, 0.1229], ["C", 0.1667, 0.1667, 0.1229], ["C", 0.3333, 0.5, 0.1229], ["C", 0.5, 0.8333, 0.1229], ["C", 0.5, 0.3333, 0.1229], ["C", 0.6667, 0.6667, 0.1229], ["C", 0.8333, 0.0, 0.1229], ["C", 0.6667, 0.1667, 0.1229], ["C", 0.8333, 0.5, 0.1229], ["C", 0.0, 0.8333, 0.1229], ["C", 0.0, 0.3333, 0.1229], ["Si", 0.1667, 0.6667, 0.1639], ["Si", 0.3333, 0.0, 0.1639], ["Si", 0.1667, 0.1667, 0.1639], ["Si", 0.3333, 0.5, 0.1639], ["Si", 0.5, 0.8333, 0.1639], ["Si", 0.5, 0.3333, 0.1639], ["Si", 0.6667, 0.6667, 0.1639], ["Si", 0.8333, 0.0, 0.1639], ["Si", 0.6667, 0.1667, 0.1639], ["Si", 0.8333, 0.5, 0.1639], ["Si", 0.0, 0.8333, 0.1639], ["Si", 0.0, 0.3333, 0.1639], ["C", 1.0, 0.5, 0.1774], ["C", 0.1667, 0.8333, 0.1774], ["C", 0.0, 0.0, 0.1774], ["C", 0.1667, 0.3333, 0.1774], ["C", 0.3333, 0.6667, 0.1774], ["C", 0.3333, 0.1667, 0.1774], ["C", 0.5, 0.5, 0.1774], ["C", 0.6667, 0.8333, 0.1774], ["C", 0.5, 1.0, 0.1774], ["C", 0.6667, 0.3333, 0.1774], ["C", 0.8333, 0.6667, 0.1774], ["C", 0.8333, 0.1667, 0.1774], ["Si", 1.0, 0.5, 0.2185], ["Si", 0.1667, 0.8333, 0.2185], ["Si", 0.0, 0.0, 0.2185], ["Si", 0.1667, 0.3333, 0.2185], ["Si", 0.3333, 0.6667, 0.2185], ["Si", 0.3333, 0.1667, 0.2185], ["Si", 0.5, 0.5, 0.2185], ["Si", 0.6667, 0.8333, 0.2185], ["Si", 0.5, 1.0, 0.2185], ["Si", 0.6667, 0.3333, 0.2185], ["Si", 0.8333, 0.6667, 0.2185], ["Si", 0.8333, 0.1667, 0.2185], ["C", 0.1667, 0.6667, 0.2322], ["C", 0.3333, 0.0, 0.2322], ["C", 0.1667, 0.1667, 0.2322], ["C", 0.3333, 0.5, 0.2322], ["C", 0.5, 0.8333, 0.2322], ["C", 0.5, 0.3333, 0.2322], ["C", 0.6667, 0.6667, 0.2322], ["C", 0.8333, 0.0, 0.2322], ["C", 0.6667, 0.1667, 0.2322], ["C", 0.8333, 0.5, 0.2322], ["C", 0.0, 0.8333, 0.2322], ["C", 0.0, 0.3333, 0.2322], ["H", 0.1667, 0.6667, 0.2554], ["H", 0.3333, 0.0, 0.2554], ["H", 0.1667, 0.1667, 0.2554], ["H", 0.3333, 0.5, 0.2554], ["H", 0.5, 0.8333, 0.2554], ["H", 0.5, 0.3333, 0.2554], ["H", 0.6667, 0.6667, 0.2554], ["H", 0.8333, 0.0, 0.2554], ["H", 0.6667, 0.1667, 0.2554], ["H", 0.8333, 0.5, 0.2554], ["H", 0.0, 0.8333, 0.2554], ["H", 0.0, 0.3333, 0.2554], ["O", 0.7243, 0.2627, 0.8825], ["Ho", 0.0378, 0.8938, 0.6612], ["O", 0.9777, 0.5627, 0.8562], ["Sc", 0.1662, 0.9907, 0.9357], ["O", 0.5894, 0.0785, 0.7993], ["O", 0.949, 0.3475, 0.8178], ["O", 0.9371, 0.0309, 0.7921], ["Ho", 0.8284, 0.8111, 0.7689], ["O", 0.6319, 0.4028, 0.7821], ["Sc", 0.9546, 0.3742, 0.8645], ["O", 0.4977, 0.506, 0.6317], ["O", 0.1748, 0.1681, 0.9141], ["O", 0.2317, 0.4499, 0.7737], ["O", 0.3727, 0.1274, 0.852], ["Ho", 0.1712, 0.6548, 0.6613], ["O", 0.3106, 0.9594, 0.9124], ["O", 0.6693, 0.1406, 0.7433], ["O", 0.2809, 0.0323, 0.787], ["Ho", 0.5134, 0.1793, 0.7656], ["Sc", 0.7618, 0.2593, 0.7085], ["O", 0.1647, 0.3285, 0.9637], ["O", 0.3514, 0.8442, 0.8606], ["O", 0.3567, 0.9799, 0.7327], ["Ho", 0.5234, 0.909, 0.7232], ["O", 0.856, 0.9031, 0.6793], ["O", 0.9793, 0.2341, 0.7424], ["Ho", 0.5591, 0.6775, 0.9371], ["O", 0.1498, 0.3163, 0.6303], ["O", 0.0706, 0.7584, 0.6898], ["Sc", 0.1727, 0.4911, 0.9344], ["O", 0.0141, 0.4964, 0.6313], ["O", 0.7437, 0.941, 0.7438], ["O", 0.0224, 0.5726, 0.7462], ["O", 0.0109, 0.0085, 0.9636], ["O", 0.7899, 0.6808, 0.7296], ["O", 0.7001, 0.399, 0.7194], ["Sc", 0.2527, 0.0819, 0.7199], ["Sc", 0.9033, 0.5875, 0.7144], ["Ho", 0.8131, 0.1306, 0.778], ["O", 0.5013, 0.4916, 0.692], ["O", 0.4912, 0.9864, 0.9638], ["Sc", 0.3638, 0.8339, 0.9367], ["O", 0.9939, 0.3196, 0.9135], ["Ho", 0.1667, 0.1523, 0.78], ["O", 0.8451, 0.1713, 0.9633], ["O", 0.3389, 0.7013, 0.7391], ["O", 0.4775, 0.2897, 0.9024], ["Ho", 0.5207, 0.4874, 0.8141], ["Sc", 0.3891, 0.6587, 0.7792], ["O", 0.5859, 0.1079, 0.6853], ["Sc", 0.9122, 0.0401, 0.7163], ["Ho", 0.3741, 0.6302, 0.8719], ["O", 0.1892, 0.4474, 0.6823], ["Ho", 0.3002, 0.279, 0.8697], ["O", 0.4923, 0.7939, 0.909], ["O", 0.4923, 0.4879, 0.9649], ["O", 0.8677, 0.1608, 0.687], ["O", 0.2077, 0.1196, 0.6808], ["Ho", 0.1347, 0.4628, 0.7304], ["O", 0.6665, 0.833, 0.6289], ["O", 0.8432, 0.7037, 0.6334], ["Ho", 0.8648, 0.5177, 0.8053], ["O", 0.178, 0.6535, 0.912], ["Sc", 0.9937, 0.3266, 0.6591], ["O", 0.0207, 0.8246, 0.911], ["Sc", 0.1779, 0.4206, 0.8171], ["O", 0.0599, 0.9944, 0.7398], ["O", 0.6602, 0.3252, 0.9645], ["O", 0.655, 0.3197, 0.6311], ["O", 0.3398, 0.1765, 0.6303], ["O", 0.8256, 0.5148, 0.9137], ["Ho", 0.3829, 0.9633, 0.8195], ["O", 0.2883, 0.7662, 0.7944], ["O", 0.5122, 0.0093, 0.6297], ["O", 0.1629, 0.826, 0.9635], ["O", 0.9963, 0.4972, 0.9623], ["O", 0.7219, 0.5343, 0.8342], ["Sc", 0.3718, 0.3228, 0.9362], ["O", 0.3452, 0.4866, 0.915], ["Ho", 0.6888, 0.9996, 0.6588], ["Sc", 0.0061, 0.1664, 0.9391], ["O", 0.3215, 0.1586, 0.9643], ["O", 0.2704, 0.2943, 0.8198], ["O", 0.5566, 0.8136, 0.6858], ["O", 0.844, 0.1741, 0.629], ["O", 0.3384, 0.6582, 0.9633], ["Ho", 0.1747, 0.8003, 0.7613], ["O", 0.6678, 0.8402, 0.9657], ["O", 0.3805, 0.5988, 0.823], ["O", 0.1638, 0.8277, 0.6313], ["O", 0.9664, 0.7306, 0.7872], ["O", 0.3292, 0.6725, 0.6308], ["Ho", 0.6467, 0.6847, 0.6657], ["O", 0.95, 0.4464, 0.6908], ["O", 0.8233, 0.6719, 0.9649], ["O", 0.1671, 0.418, 0.8621], ["Ho", 0.6822, 0.4523, 0.8777], ["Sc", 0.5005, 0.1615, 0.652], ["Ho", 0.4834, 0.089, 0.8844], ["O", 0.3612, 0.2565, 0.7451], ["Ho", 0.7938, 0.3128, 0.9328], ["O", 0.5811, 0.6451, 0.7767], ["Sc", 0.965, 0.6628, 0.94], ["Ho", 0.3206, 0.3579, 0.6632], ["O", 0.4893, 0.4948, 0.8641], ["Ho", 0.5742, 0.4904, 0.7362], ["Ho", 0.1336, 0.765, 0.8794]]}, "definitions": "The barrier for holes is the channel's valence edge less the insulator's, and that for electrons is the insulator's conduction edge less the channel's. By our own rule, the glass's valence edge passes over one filled level for every 20 anions, which in oxides usually puts it 0.2 to 0.7 eV under the highest, and with nitrogen can put it further. Its conduction edge passes over up to as many empty levels that are spread over fewer than ten atoms.", "run_times": ["r²SCAN and HSE06 on the channel's crystal in our DFT code (8 atoms): 8 s on 16 vCPUs (Intel Xeon).", "melt, quench and vibrations of the glass with PET-MAD, 6 runs (100 atoms): 1,710 to 2,036 s each on 4 vCPUs (AMD EPYC).", "r²SCAN relaxation of the glass in our DFT code, 6 runs (100 atoms): 147 to 915 s each on 16 vCPUs (AMD EPYC, Intel Xeon).", "levels of the glass in our DFT code, once with HSE06 and twice with dielectric-dependent PBE0, 6 runs (100 atoms): 235 to 449 s each on 16 vCPUs (AMD EPYC, Intel Xeon).", "melt and quench of the insulator on the channel with PET-MAD, 10 runs (275 atoms): 634 to 1,998 s each on 16 vCPUs (AMD EPYC, Intel Xeon).", "r²SCAN relaxation of the stack in our DFT code, 10 runs (371 atoms): 213 to 858 s each on 16 vCPUs (AMD EPYC, Intel Xeon)."]}